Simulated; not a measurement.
{"formula": "LaAg10Zn2", "space_group": "Fmmm", "property": "electric field gradients and quadrupole couplings", "method": {"name": "r²SCAN", "program": "dft", "known_error": "In our tests on 74 crystals, 83 quadrupole couplings of various elements lay typically 10% from the measured ones, and within 25% four times in five, though small ones can be far off."}, "notes": ["The gradients are for atoms at rest. Vzz is the tensor's principal value of largest size. A coupling is the size of eQVzz/h, for the isotope's tabulated quadrupole moment Q (Stone, IAEA, INDC(NDS)-0833, 2021). A site's number counts its element's sites in the structure's order."], "caution": "Some of these results are doubtful; see the notes after them.", "values": {"sites": {"La": {"Vzz_1e21_V_per_m2": -1.78, "asymmetry": 0.95, "Vzz_axis": "along c", "isotope": "139La", "quadrupole_coupling_size_MHz": 8.89, "highest_NQR_line_MHz": 1.72}, "Ag1": {"Vzz_1e21_V_per_m2": -6.46, "asymmetry": 0.91}, "Ag2": {"Vzz_1e21_V_per_m2": -6.35, "asymmetry": 0.03}, "Ag3": {"Vzz_1e21_V_per_m2": 4.43, "asymmetry": 0.49}, "Zn": {"Vzz_1e21_V_per_m2": -1.9, "asymmetry": 0.09, "isotope": "67Zn", "quadrupole_coupling_size_MHz": 5.61, "highest_NQR_line_MHz": 1.68}}}, "structure": {"cell": {"a": 5.358, "b": 13.32, "c": 13.475}, "sites": [["La", "4a", 0, 0, 0], ["Ag", "8e", 0.25, 0.25, 0], ["Ag", "16m", 0, 0.107, 0.3867], ["Ag", "16m", 0, 0.1726, 0.1784], ["Zn", "8d", 0.25, 0, 0.25]], "relaxed_in": "r²SCAN", "starting_structure": "a calculated one from the Alexandria database"}, "ground_state": {"method": "r²SCAN", "program": "dft", "energy_above_hull_meV_per_atom": 16, "magnetic_order": "none"}, "notes_on_the_results": {"notes": ["At Ag1, Ag2, Ag3 and Zn, a coarser mesh of k-points may change the gradient by up to a quarter, or by 0.04 × 10²¹ V/m² where it is small.", "Where the asymmetry is near 1, Vzz's sign and axis say little."]}, "run_times": {"this_property": ["r²SCAN single point with electric field gradients, 2 runs (13 atoms): 15 s (360 k-points) and 23 s (768 k-points) on 16 vCPUs (AMD EPYC)."]}}